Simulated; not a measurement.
{"material": "Pd(111) on NaF(001) (rock salt structure)", "family": "metal films on oxides and halides", "design": {"metal": "Pd(111)", "substrate": "NaF(001)"}, "interface": "Pd(111) on NaF(001) (rock salt structure)", "metal_structure": "fcc", "model": "A clean film on a clean face, at 0 K. It is strained to a common cell with at least six of its atoms to a layer, and never to a smaller one or a multiple of that, even where the two lattices match, so it usually meets the face at many different sites. The work of adhesion is the work to part them, or twice the metal's surface energy if that is less. The contact angle follows from it by the Young–Dupré equation.", "method": "r²SCAN+rVV10 with PAW at 450 eV, in the DFT code. The learned potential PET-MAD searched for the face's reconstruction and the film's placing, and DFT relaxed the lowest that it found, with the ceramic's lower half held and the film's outer layers rigid. There is no dipole correction. Each material's crystal and surface energy, and an insulator's band edges, were calculated once beforehand, and aren't among this design's timed runs.", "check_against_measurements": {"summary": "The work of adhesion was compared with published wetting, mostly read at second hand (Harding 1970, Ogino 1973, Li 1992, Gladkikh 2015, and others). Nearly all is of liquid drops, whose works were divided by 0.78, the median ratio of the liquids' measured tensions to the calculated surface energies. On 46 pairs, changes were 0.73 J/m² off, against 0.84 for predicting none, but changes of substrate alone were no better than predicting none, and Fe, Co and Ni on silica came out about 1 J/m² too low. So the least change is supported only for a change of metal. A single contact angle, fitted to all pairs, does better, at 0.60. Pairs that reacted in the laboratory were left out, though some are allowed here, such as Ti on MgO. The angle was not scored, and the height and the barrier are unchecked. Three pairs that were found later, on Y₂O₃ and BaTiO₃, were missed by 0.4 to 0.6 J/m², and leave those figures nearly as they are. Only 16 of the listed crystals were compared, so the rest are unchecked, as are films of Sb, Bi and compounds.", "properties": {"work of adhesion": {"bar": "missed, with an error in a change of 0.73 J/m² where at most 0.45 was allowed, and 73% of signs right where 80% were needed", "least_change_taken_as_resolved": "0.8 J/m²"}}, "failed": {"a work of adhesion's change between two substrates": "an error in a change of 0.68 J/m², against a bar of 0.45 and 0.60 for predicting no change"}}, "work_of_adhesion_J_per_m2": 0.5, "work_to_part_J_per_m2": 0.5, "work_to_part_before_sides_relax_J_per_m2": 0.53, "work_to_part_by_PET_MAD_J_per_m2": 0.3, "given_back_as_sides_relax_J_per_m2": {"film": 0.03, "ceramic": 0.01}, "contact_angle_degrees": 137, "metal_surface_energy_J_per_m2": 1.89, "ceramic_surface_energy_mean_of_both_faces_J_per_m2": 0.44, "first_layer_above_highest_ceramic_atom_angstrom": 2.72, "first_layer_to_nearest_ceramic_atom": {"Pd–F": {"least_angstrom": 2.6, "mean_angstrom": 3.09, "film_atoms": 11, "film_atoms_near_the_least": 4, "near_means_within_angstrom": 0.35}, "Pd–Na": {"least_angstrom": 2.93, "mean_angstrom": 3.11, "film_atoms": 11, "film_atoms_near_the_least": 9, "near_means_within_angstrom": 0.35}}, "in_the_top_angstrom_of_a_cell_of_the_bare_face": "1 F and 1 Na", "area_angstrom2": 73.1, "film_principal_strains": [0.057, -0.041], "angle_as_laid_between_film_shortest_in_plane_bond_and_face_shortest_repeat_degrees": 12.5, "k_mesh": [6, 2, 1], "electron_barrier_with_HSE06_edges_eV": 4.58, "ceramic_HSE06_gap_on_its_mesh_eV": 8.73, "barrier_range_over_the_middle_atoms_eV": 0.24, "barrier_definition": "The bulk's HSE06 conduction edge, lined up on the electrostatic potential at the slab's middle atoms, less the slab's r²SCAN+rVV10 Fermi level. The range is the span of those atoms' line-ups. That span is between single sites of a thin, relaxed slab, and isn't the mean's error. In 173 test designs the innermost atoms alone moved the mean by at most about 0.25 eV.", "bulk_HSE06_and_r2SCAN_edges_seconds_on_16_CPUs": 4, "structure_relaxed_by_PET_MAD": {"cell_angstrom": [[3.232, 3.232, 0.0], [-9.696, 12.928, 0.0], [0.0, 0.0, 27.428]], "elements": ["F", "F", "F", "F", "F", "F", "F", "Na", "Na", "Na", "Na", "Na", "Na", "Na", "F", "F", "F", "F", "F", "F", "F", "Na", "Na", "Na", "Na", "Na", "Na", "Na", "F", "F", "F", "F", "F", "F", "F", "Na", "Na", "Na", "Na", "Na", "Na", "Na", "F", "F", "F", "F", "F", "F", "F", "Na", "Na", "Na", "Na", "Na", "Na", "Na", "Pd", "Pd", "Pd", "Pd", "Pd", "Pd", "Pd", "Pd", "Pd", "Pd", "Pd", "Pd", "Pd", "Pd", "Pd", "Pd", "Pd", "Pd", "Pd", "Pd", "Pd", "Pd", "Pd", "Pd", "Pd", "Pd", "Pd", "Pd", "Pd", "Pd", "Pd", "Pd", "Pd", "Pd", "Pd", "Pd", "Pd", "Pd", "Pd", "Pd", "Pd", "Pd", "Pd", "Pd"], "positions_angstrom": [[-4.846, 11.308, 5.5], [-8.078, 11.308, 5.5], [-1.614, 8.077, 5.5], [-4.846, 8.077, 5.5], [-8.078, 14.54, 5.5], [1.618, 4.845, 5.5], [-1.614, 4.845, 5.5], [-6.463, 9.692, 5.533], [-6.463, 12.924, 5.533], [-3.231, 6.46, 5.533], [-3.231, 9.692, 5.533], [-6.463, 16.156, 5.533], [0.001, 3.228, 5.533], [0.001, 6.46, 5.533], [-6.464, 9.696, 7.819], [-6.464, 12.928, 7.819], [-3.232, 6.464, 7.819], [-3.232, 9.696, 7.819], [0.0, 0.0, 7.819], [0.0, 3.232, 7.819], [0.0, 6.464, 7.819], [-4.848, 11.312, 7.819], [-8.08, 11.312, 7.819], [-1.616, 8.08, 7.819], [-4.848, 8.08, 7.819], [1.616, 1.616, 7.819], [1.616, 4.848, 7.819], [-1.616, 4.848, 7.819], [-4.836, 11.319, 10.131], [-8.084, 11.336, 10.133], [-1.613, 8.098, 10.144], [-4.827, 8.079, 10.142], [1.628, 1.625, 10.143], [1.637, 4.85, 10.132], [-1.612, 4.869, 10.13], [-6.458, 9.707, 10.103], [-6.452, 12.933, 10.122], [-3.222, 6.473, 10.123], [-3.228, 9.71, 10.127], [0.008, 0.011, 10.116], [0.007, 3.246, 10.114], [0.012, 6.475, 10.106], [-6.444, 9.715, 12.379], [-6.465, 12.969, 12.473], [-3.226, 6.501, 12.578], [-3.192, 9.697, 12.532], [0.024, 0.017, 12.596], [0.041, 3.239, 12.431], [0.013, 6.502, 12.398], [-4.833, 11.331, 12.427], [-8.056, 11.32, 12.41], [-1.59, 8.092, 12.422], [-4.843, 8.11, 12.422], [1.632, 1.636, 12.42], [1.626, 4.878, 12.411], [-1.585, 4.864, 12.414], [-0.745, 7.288, 15.22], [1.887, 7.901, 15.318], [1.276, 5.279, 15.301], [-2.857, 9.387, 15.117], [-0.178, 9.937, 15.093], [-4.88, 11.44, 15.326], [-2.262, 12.043, 15.25], [-3.686, 16.688, 15.152], [-4.272, 14.06, 15.278], [-5.795, 18.8, 15.19], [-6.366, 16.127, 15.084], [0.434, 8.578, 17.461], [-0.135, 5.921, 17.507], [2.534, 6.482, 17.501], [-1.58, 10.589, 17.413], [-2.199, 7.975, 17.403], [-3.646, 12.665, 17.51], [-0.984, 13.23, 17.477], [-5.733, 14.743, 17.428], [-3.085, 15.332, 17.49], [-7.742, 16.754, 17.446], [-5.12, 17.36, 17.4], [1.647, 9.742, 19.682], [1.06, 7.097, 19.682], [0.472, 4.453, 19.682], [-0.41, 11.798, 19.682], [-0.997, 9.154, 19.682], [-2.466, 13.855, 19.682], [-3.054, 11.211, 19.682], [-4.523, 15.912, 19.682], [-5.111, 13.267, 19.682], [-6.58, 17.968, 19.682], [-7.167, 15.324, 19.682], [-0.507, 7.587, 21.928], [2.137, 8.175, 21.928], [1.549, 5.53, 21.928], [-2.564, 9.644, 21.928], [0.08, 10.231, 21.928], [-4.621, 11.7, 21.928], [-1.976, 12.288, 21.928], [-3.446, 16.989, 21.928], [-4.033, 14.345, 21.928], [-5.502, 19.046, 21.928], [-6.09, 16.401, 21.928]]}, "structure_relaxed_by_DFT": {"cell_angstrom": [[3.232, 3.232, 0.0], [-9.696, 12.928, 0.0], [0.0, 0.0, 27.428]], "elements": ["F", "F", "F", "F", "F", "F", "F", "Na", "Na", "Na", "Na", "Na", "Na", "Na", "F", "F", "F", "F", "F", "F", "F", "Na", "Na", "Na", "Na", "Na", "Na", "Na", "F", "F", "F", "F", "F", "F", "F", "Na", "Na", "Na", "Na", "Na", "Na", "Na", "F", "F", "F", "F", "F", "F", "F", "Na", "Na", "Na", "Na", "Na", "Na", "Na", "Pd", "Pd", "Pd", "Pd", "Pd", "Pd", "Pd", "Pd", "Pd", "Pd", "Pd", "Pd", "Pd", "Pd", "Pd", "Pd", "Pd", "Pd", "Pd", "Pd", "Pd", "Pd", "Pd", "Pd", "Pd", "Pd", "Pd", "Pd", "Pd", "Pd", "Pd", "Pd", "Pd", "Pd", "Pd", "Pd", "Pd", "Pd", "Pd", "Pd", "Pd", "Pd", "Pd", "Pd"], "positions_angstrom": [[-4.846, 11.308, 5.5], [-8.078, 11.308, 5.5], [-1.614, 8.077, 5.5], [-4.846, 8.077, 5.5], [-8.078, 14.54, 5.5], [1.618, 4.845, 5.5], [-1.614, 4.845, 5.5], [-6.463, 9.692, 5.533], [-6.463, 12.924, 5.533], [-3.231, 6.46, 5.533], [-3.231, 9.692, 5.533], [-6.463, 16.156, 5.533], [0.001, 3.228, 5.533], [0.001, 6.46, 5.533], [-6.464, 9.696, 7.819], [-6.464, 12.928, 7.819], [-3.232, 6.464, 7.819], [-3.232, 9.696, 7.819], [0.0, 0.0, 7.819], [0.0, 3.232, 7.819], [0.0, 6.464, 7.819], [-4.848, 11.312, 7.819], [-8.08, 11.312, 7.819], [-1.616, 8.08, 7.819], [-4.848, 8.08, 7.819], [1.616, 1.616, 7.819], [1.616, 4.848, 7.819], [-1.616, 4.848, 7.819], [-4.842, 11.316, 10.1], [-8.083, 11.326, 10.112], [-1.614, 8.09, 10.12], [-4.836, 8.08, 10.115], [1.623, 1.622, 10.122], [1.629, 4.847, 10.109], [-1.616, 4.859, 10.106], [-6.46, 9.701, 10.094], [-6.458, 12.933, 10.11], [-3.227, 6.47, 10.13], [-3.227, 9.702, 10.12], [0.006, 0.007, 10.131], [0.004, 3.239, 10.104], [0.006, 6.469, 10.098], [-6.452, 9.704, 12.342], [-6.468, 12.957, 12.387], [-3.231, 6.492, 12.471], [-3.206, 9.696, 12.415], [0.019, 0.012, 12.495], [0.026, 3.23, 12.369], [0.001, 6.486, 12.349], [-4.842, 11.322, 12.38], [-8.06, 11.313, 12.397], [-1.602, 8.089, 12.406], [-4.847, 8.101, 12.4], [1.628, 1.631, 12.408], [1.616, 4.868, 12.394], [-1.602, 4.854, 12.39], [-0.722, 7.322, 15.223], [1.914, 7.936, 15.303], [1.305, 5.311, 15.29], [-2.834, 9.416, 15.129], [-0.156, 9.967, 15.101], [-4.852, 11.473, 15.306], [-2.234, 12.072, 15.248], [-3.665, 16.72, 15.162], [-4.249, 14.094, 15.275], [-5.77, 18.83, 15.188], [-6.345, 16.157, 15.088], [0.425, 8.566, 17.447], [-0.138, 5.916, 17.491], [2.529, 6.478, 17.483], [-1.599, 10.571, 17.403], [-2.217, 7.954, 17.396], [-3.651, 12.662, 17.494], [-0.995, 13.223, 17.461], [-5.749, 14.728, 17.418], [-3.089, 15.324, 17.474], [-7.757, 16.741, 17.431], [-5.141, 17.341, 17.39], [1.637, 9.727, 19.655], [1.049, 7.083, 19.655], [0.462, 4.438, 19.655], [-0.42, 11.784, 19.655], [-1.007, 9.139, 19.655], [-2.476, 13.84, 19.655], [-3.064, 11.196, 19.655], [-4.533, 15.897, 19.655], [-5.121, 13.253, 19.655], [-6.59, 17.954, 19.655], [-7.177, 15.31, 19.655], [-0.518, 7.572, 21.902], [2.127, 8.16, 21.902], [1.539, 5.516, 21.902], [-2.574, 9.629, 21.902], [0.07, 10.217, 21.902], [-4.631, 11.686, 21.902], [-1.987, 12.273, 21.902], [-3.456, 16.974, 21.902], [-4.043, 14.33, 21.902], [-5.512, 19.031, 21.902], [-6.1, 16.387, 21.902]]}, "run_times": ["search of a film's placings with PET-MAD (100 atoms): 40 s on 16 vCPUs (Intel Xeon).", "r²SCAN+rVV10 relaxation of a slab, 5 runs (44 to 100 atoms): 28 to 371 s each on 16 vCPUs (AMD EPYC, Intel Xeon).", "r²SCAN+rVV10 levels of a slab (100 atoms): 111 s on 16 vCPUs (Intel Xeon)."]}